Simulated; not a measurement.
{"property": "hyperfine couplings of a paramagnetic defect, as ESR and ENDOR would see them", "host": "α-Al₂O₃", "formula": "Al2O3", "defect": "C on a site of O next to C on a site of O", "symbol": "C_O–C_O", "charge": 1, "spin_S": "1/2", "method": "Every coupling is calculated by DFT, and not measured, in the plane-wave PAW program VASP 6.6.1 (a patched build), with the tensors as in Szász, Hornos, Marsman and Gali (Phys. Rev. B 88, 075202). Each is under its method's name: the screened hybrid HSE06; DD-PBE0, an unscreened hybrid with a share of 1/ε∞ = 0.322 of exact exchange (with ε∞ from r²SCAN in our DFT code); the meta-GGA r²SCAN; or the GGA PBEsol. With less exact exchange a trapped carrier tends to spread further. The cell has 190 sites, on r²SCAN's lattice from our DFT code, with the Γ point alone, a cutoff of 400 eV and the PAW files Al_GW, C and O. The starting structure and the spin came from an earlier search over sites, shapes and spins, in r²SCAN and HSE06 in our DFT code. HSE06 relaxed it at that spin, aiming at forces under 0.05 eV/Å. Each method was then made self-consistent at that one structure and spin, from HSE06's orbitals. The contact term includes VASP's perturbative term for the core's polarisation at C and O, which VASP finds with a GGA's potential in every method. It leaves out the frozen core's polarisation at Al. The calculation is scalar-relativistic, with no spin–orbit coupling, and so has no g shift and no orbital term. It has no vibrations either. Nuclear spins, moments and abundances are from EasySpin's table, after Stone (IAEA INDC(NDS)-0658 and 0650).", "lab_check": "For nuclei other than transition-metal guests' own, the method passed its check against 73 measured couplings of 45 centres: HSE06's median error in a coupling's size was 7%, with 65 within 30%. DD-PBE0's was 7%, r²SCAN's 10% and PBEsol's 19%. HSE06's median error in 16 measured quadrupole couplings' sizes was 8%, and 58 of 71 centres had the point group of their source's model. Signs weren't checked, and many of the measured values were read from abstracts or from others' tables. Another 8 measured centres have no finished calculation.", "known_error": "In tests in HSE06 on a few centres, the largest coupling of the atom with the most spin changed by up to 7% in a cell twice as large (5 centres, in SiC, AlN, Si₃N₄ and HfO₂), by up to 3% with a higher cutoff and finer grids (9 centres), and by under 1% when relaxed further (10). In the first two of those tests, weaker couplings changed by up to 11% and 6%. All of those were at the Γ point. For five more centres in smaller cells of InGaZnO₄, In₂O₃ and ZnO, three of them at a mean-value point, the higher cutoff and finer grids changed none by over 4%. In narrower gaps the spin reaches further, and the errors are larger: for Se⁺ in Si, in PBEsol, 512 sites on a mesh changed the nearest Si's coupling by about 20%, and a weaker one by over a factor of two. Each PAW file was tested on a few small radicals or free ions, against all-electron X2C in PySCF in the same functional, with the coupling's operator by our own code. Each isotope below has VASP's error in a for the worst test with s-like spin, and for the worst with pure p or d spin, whose a comes from polarisation alone, where there was such a test. Those errors are percentages of the all-electron HSE06 value, and a positive one lies on the side away from zero. With p or d spin, much of r²SCAN's and PBEsol's difference from HSE06 in a is this error in the core's treatment, so b and the atoms' spins compare the functionals more fairly. The field gradients weren't tested in that way. Quadrupole couplings of B, Zn, Ga, Ge and In may be somewhat off. Searching 61 defects again, with three times the random moves, found a lower state at 7 of their 183 stable charges (4%).", "definitions": "Couplings are for H = S·A·I, with the state's whole spin S, and include the sign of the isotope's magnetic moment. The isotropic part a is the contact term. The axial part b is half of the dipolar principal value of largest size, so an axial tensor has a + 2b along its axis and a − b across it. At g = 2, 28.0 MHz splits a line by 1 mT. Vzz is the electric field gradient's principal value of largest size, and η is |Vxx − Vyy|/|Vzz|. In the methods other than HSE06, b and Vzz are from the principal values whose axes lie nearest to HSE06's. An atom's spin is the net spin, in electrons, of all the space that is nearer to it than to any other atom, so a vacancy's is shared among its neighbours. The parts by angular momentum are those within its PAW sphere, which misses much of a diffuse orbital and can take in some of a neighbour's. Places are in Å from the defect's middle. They and the axes are in the Cartesian frame of the primitive cell below. A small v is a vacancy.", "notes": ["The quadrupole coupling of Al may be somewhat too small, through its PAW file."], "structure_in_HSE06": {"in_words": "One C lies 0.81 Å from a 4-fold site of O, with 1 C at 1.32 Å, 3 Al at 2.02 to 2.09 Å and 2 O at 2.48 to 2.57 Å. One C lies 0.70 Å from a 4-fold site of O, with 1 C at 1.32 Å, 4 Al at 2.04 to 2.58 Å and 3 O at 2.52 to 2.63 Å. Those two atoms are 1.32 Å apart.", "atoms_as_element_x_y_z_spin": ["C 0.20 0.40 0.49 0.34", "C -0.20 -0.40 -0.49 0.28", "Al 1.50 -1.15 0.39 0.01", "Al -1.07 0.70 -1.97 0.05", "Al -1.16 0.50 2.01 0.03", "Al 1.37 1.91 -0.34 0.06", "Al -1.12 -2.24 -0.09 0.07", "O -0.31 2.19 -1.15 0.02", "O -1.91 -1.02 1.25 0.02", "O 2.17 0.47 -1.17 0.01", "Al 1.45 -0.72 -2.45 0.02"]}, "spin_on_all_atoms_by_element": {"HSE06": {"Al": 0.25, "C": 0.62, "O": 0.13}, "DD-PBE0": {"Al": 0.25, "C": 0.62, "O": 0.13}, "r²SCAN": {"Al": 0.24, "C": 0.62, "O": 0.14}, "PBEsol": {"Al": 0.25, "C": 0.59, "O": 0.15}}, "isotopes": {"¹³C": {"I": "1/2", "γ/2π_MHz/T": 10.708, "natural_abundance_percent": 1.07, "tests_on_radicals": {"with s-like spin": {"all_electron_a_in_HSE06_MHz": 288, "VASP's_error_percent": {"HSE06": 1, "r²SCAN": 9, "PBEsol": 5}}, "with pure p spin": {"all_electron_a_in_HSE06_MHz": 83.2, "VASP's_error_percent": {"HSE06": 5, "r²SCAN": 40, "PBEsol": 19}}, "VASP's_error_in_b_in_HSE06_percent": 3}}, "²⁷Al": {"I": "5/2", "γ/2π_MHz/T": 11.103, "Q_barn": 0.1466, "natural_abundance_percent": 100.0, "tests_on_radicals": {"with s-like spin": {"all_electron_a_in_HSE06_MHz": 640, "VASP's_error_percent": {"HSE06": -1, "r²SCAN": -5, "PBEsol": 0}}, "with pure p spin": {"all_electron_a_in_HSE06_MHz": -118, "VASP's_error_percent": {"HSE06": 4, "r²SCAN": 11, "PBEsol": -4}}, "VASP's_error_in_b_in_HSE06_percent": 0}}, "¹⁷O": {"I": "5/2", "γ/2π_MHz/T": -5.774, "Q_barn": -0.0256, "natural_abundance_percent": 0.038, "tests_on_radicals": {"with s-like spin": {"all_electron_a_in_HSE06_MHz": -275, "VASP's_error_percent": {"HSE06": 3, "r²SCAN": 15, "PBEsol": 6}}, "with pure p spin": {"all_electron_a_in_HSE06_MHz": -58.8, "VASP's_error_percent": {"HSE06": 5, "r²SCAN": 69, "PBEsol": 19}}, "VASP's_error_in_b_in_HSE06_percent": 2}}}, "about_the_shells": "No symmetry was imposed on the runs. The approximate point group has those of the crystal's operations that keep the nearby atoms within 0.07 Å (0.2 Å in a flexible network, if its bonds match), and the main spins and their couplings within 15%, in HSE06 or on a mesh if one was run. Spins and tensors are averaged over it, since the supercell and its k-point often have less symmetry than the defect. Where they split like nuclei by more than that, the group found is too low. A shell is the nuclei of one element that lie about as far from the defect's middle and whose principal values match within about 5% of the largest, by symmetry or by chance. Its values are their mean, and its place, neighbours and axis are those of one of them. Only the defect's own atoms, those with the most spin and the most strongly coupled are given, and none that lies nearly as close to the defect's image in the next cell. The values are for one frozen structure, whose spin can be gathered on fewer atoms than ESR finds. A real centre that hops or tunnels between like distortions shows their average, and one on another of the host's sites may differ.", "approximate_point_group": "C1", "shells": [{"nucleus": "¹³C", "count": 1, "role": "the defect's own and the one with the most spin in HSE06", "place_Å": "0.20 0.40 0.49", "neighbours": "1 C at 1.32 Å and 3 Al at 2.02 to 2.09 Å", "spin_on_each_atom": {"HSE06": 0.338, "DD-PBE0": 0.342, "r²SCAN": 0.341, "PBEsol": 0.321}, "spin_in_its_sphere_in_HSE06": {"s": 0.008, "p": 0.175}, "isotropic_a_MHz": {"HSE06": 15.9, "DD-PBE0": 17.6, "r²SCAN": 34.6}, "core's_part_of_a_in_HSE06_MHz": -38.1, "axial_b_MHz": {"HSE06": 36.2, "DD-PBE0": 36.8, "r²SCAN": 37.8, "PBEsol": 32.6}, "principal_values_in_HSE06_MHz": [88.3, -22.2, -18.2], "axis_of_b_in_HSE06": "0.15 0.76 -0.63"}, {"nucleus": "¹³C", "count": 1, "role": "the defect's own", "place_Å": "-0.20 -0.40 -0.49", "from_the_nearest_atom_with_the_most_spin_Å": 1.32, "neighbours": "1 C at 1.32 Å and 3 Al at 2.04 to 2.10 Å", "spin_on_each_atom": {"HSE06": 0.281, "DD-PBE0": 0.283, "r²SCAN": 0.277, "PBEsol": 0.272}, "spin_in_its_sphere_in_HSE06": {"s": 0.004, "p": 0.139}, "isotropic_a_MHz": {"HSE06": -6.91, "DD-PBE0": -6.57, "PBEsol": -5.61}, "core's_part_of_a_in_HSE06_MHz": -31.1, "axial_b_MHz": {"HSE06": 30.3, "DD-PBE0": 30.8, "r²SCAN": 31.1, "PBEsol": 27.6}, "principal_values_in_HSE06_MHz": [53.6, -39.8, -34.5], "axis_of_b_in_HSE06": "-0.43 -0.61 0.66"}, {"nucleus": "²⁷Al", "count": 1, "place_Å": "-1.12 -2.24 -0.09", "from_the_nearest_atom_with_the_most_spin_Å": 3.0, "neighbours": "5 O at 1.84 to 2.02 Å and 1 C at 2.10 Å", "spin_on_each_atom": {"HSE06": 0.068, "DD-PBE0": 0.068, "r²SCAN": 0.068, "PBEsol": 0.066}, "spin_in_its_sphere_in_HSE06": {"s": 0.018, "p": 0.025, "d": 0.009}, "isotropic_a_MHz": {"HSE06": 162, "DD-PBE0": 162, "r²SCAN": 165, "PBEsol": 167}, "axial_b_MHz": {"HSE06": 11.3, "DD-PBE0": 11.4, "r²SCAN": 11.2, "PBEsol": 10.7}, "principal_values_in_HSE06_MHz": [185, 151, 151], "axis_of_b_in_HSE06": "0.48 0.84 -0.25", "quadrupole_coupling_eQVzz/h_MHz": {"HSE06": -3.36, "DD-PBE0": -3.37, "r²SCAN": -3.37, "PBEsol": -3.36}, "η_in_HSE06": 0.81}, {"nucleus": "²⁷Al", "count": 1, "place_Å": "1.37 1.91 -0.34", "from_the_nearest_atom_with_the_most_spin_Å": 2.09, "neighbours": "5 O at 1.83 to 2.06 Å and 1 C at 2.09 Å", "spin_on_each_atom": {"HSE06": 0.061, "DD-PBE0": 0.062, "r²SCAN": 0.061, "PBEsol": 0.061}, "spin_in_its_sphere_in_HSE06": {"s": 0.015, "p": 0.024, "d": 0.011}, "isotropic_a_MHz": {"HSE06": 135, "DD-PBE0": 134, "r²SCAN": 136, "PBEsol": 141}, "axial_b_MHz": {"HSE06": 10.9, "DD-PBE0": 11.0, "r²SCAN": 10.8, "PBEsol": 10.5}, "principal_values_in_HSE06_MHz": [157, 124, 124], "axis_of_b_in_HSE06": "0.56 0.66 -0.50", "quadrupole_coupling_eQVzz/h_MHz": {"HSE06": -6.85, "DD-PBE0": -6.89, "r²SCAN": -6.67, "PBEsol": -6.74}, "η_in_HSE06": 0.82}, {"nucleus": "²⁷Al", "count": 1, "place_Å": "-1.07 0.70 -1.97", "from_the_nearest_atom_with_the_most_spin_Å": 2.78, "neighbours": "5 O at 1.86 to 1.97 Å and 1 C at 2.04 Å", "spin_on_each_atom": {"HSE06": 0.046, "DD-PBE0": 0.046, "r²SCAN": 0.046, "PBEsol": 0.048}, "spin_in_its_sphere_in_HSE06": {"s": 0.012, "p": 0.016, "d": 0.006}, "isotropic_a_MHz": {"HSE06": 111, "DD-PBE0": 109, "r²SCAN": 114, "PBEsol": 119}, "axial_b_MHz": {"HSE06": 7.67, "DD-PBE0": 7.63, "r²SCAN": 7.61, "PBEsol": 7.73}, "principal_values_in_HSE06_MHz": [126, 103, 103], "axis_of_b_in_HSE06": "0.59 -0.56 0.58", "quadrupole_coupling_eQVzz/h_MHz": {"HSE06": 3.6, "DD-PBE0": 3.62, "r²SCAN": 3.55, "PBEsol": 3.55}, "η_in_HSE06": 0.98}, {"nucleus": "²⁷Al", "count": 1, "place_Å": "-1.16 0.50 2.01", "from_the_nearest_atom_with_the_most_spin_Å": 2.04, "neighbours": "5 O at 1.86 to 1.98 Å and 1 C at 2.04 Å", "spin_on_each_atom": {"HSE06": 0.033, "DD-PBE0": 0.032, "r²SCAN": 0.031, "PBEsol": 0.034}, "spin_in_its_sphere_in_HSE06": {"s": 0.008, "p": 0.011, "d": 0.005}, "isotropic_a_MHz": {"HSE06": 68.8, "DD-PBE0": 67.9, "r²SCAN": 67.2, "PBEsol": 74.2}, "axial_b_MHz": {"HSE06": 5.57, "DD-PBE0": 5.57, "r²SCAN": 5.29, "PBEsol": 5.55}, "principal_values_in_HSE06_MHz": [79.9, 63.4, 63.0], "axis_of_b_in_HSE06": "0.80 -0.19 -0.57", "quadrupole_coupling_eQVzz/h_MHz": {"HSE06": 3.62, "DD-PBE0": 3.66, "r²SCAN": 3.5, "PBEsol": 3.52}, "η_in_HSE06": 0.97}, {"nucleus": "¹⁷O", "count": 1, "place_Å": "0.43 0.60 -3.23", "from_the_nearest_atom_with_the_most_spin_Å": 3.74, "neighbours": "4 Al at 1.84 to 1.98 Å", "spin_on_each_atom": {"HSE06": 0.021, "DD-PBE0": 0.02, "r²SCAN": 0.022, "PBEsol": 0.022}, "spin_in_its_sphere_in_HSE06": {"s": 0.002, "p": 0.014}, "isotropic_a_MHz": {"HSE06": -16.8, "DD-PBE0": -16.8, "r²SCAN": -18.9, "PBEsol": -16.8}, "core's_part_of_a_in_HSE06_MHz": 2.25, "axial_b_MHz": {"HSE06": -3.21, "DD-PBE0": -3.18, "r²SCAN": -3.43, "PBEsol": -3.33}, "principal_values_in_HSE06_MHz": [-23.2, -13.6, -13.6], "axis_of_b_in_HSE06": "-0.24 -0.32 0.92", "quadrupole_coupling_eQVzz/h_MHz": {"HSE06": 2.63, "DD-PBE0": 2.64, "r²SCAN": 2.53, "PBEsol": 2.46}, "η_in_HSE06": 0.42}, {"nucleus": "²⁷Al", "count": 1, "place_Å": "1.50 -1.15 0.39", "from_the_nearest_atom_with_the_most_spin_Å": 2.02, "neighbours": "3 O at 1.74 to 1.80 Å and 2 C at 2.02 to 2.06 Å", "spin_on_each_atom": {"HSE06": 0.015, "DD-PBE0": 0.015, "r²SCAN": 0.015, "PBEsol": 0.016}, "spin_in_its_sphere_in_HSE06": {"s": 0.002, "p": 0.003, "d": 0.002}, "isotropic_a_MHz": {"HSE06": 16.3, "DD-PBE0": 16.8, "r²SCAN": 16.2, "PBEsol": 15.1}, "axial_b_MHz": {"HSE06": 2.69, "DD-PBE0": 2.76, "r²SCAN": 2.82, "PBEsol": 2.41}, "principal_values_in_HSE06_MHz": [21.7, 13.7, 13.5], "axis_of_b_in_HSE06": "-0.46 0.77 0.45", "quadrupole_coupling_eQVzz/h_MHz": {"HSE06": -9.83, "DD-PBE0": -10.0, "r²SCAN": -9.3, "PBEsol": -9.24}, "η_in_HSE06": 0.25}], "agreement_between_methods": {"about": "Each is against HSE06. The overlap is 1 − Σ|s − s′|/Σ(|s| + |s′|) over all atoms, and is 1 where their spins are the same. The counts and the mean are over the shells above that have a principal value of 5 MHz or more in HSE06, and the mean is of the changes' sizes, in the principal value whose axis lies nearest to that of HSE06's largest.", "DD-PBE0": {"overlap_of_the_atoms'_spins": 0.99, "shells_with_the_same_sign_of_a": "8 of 8", "same_strongest_shell": true, "mean_change_in_the_largest_principal_value_percent": 1}, "r²SCAN": {"overlap_of_the_atoms'_spins": 0.99, "shells_with_the_same_sign_of_a": "7 of 8", "same_strongest_shell": true, "mean_change_in_the_largest_principal_value_percent": 9}, "PBEsol": {"overlap_of_the_atoms'_spins": 0.97, "shells_with_the_same_sign_of_a": "8 of 8", "same_strongest_shell": true, "mean_change_in_the_largest_principal_value_percent": 6}}, "host_crystal": {"space_group": "R-3c", "primitive_cell_Å": ["-4.7596 0.0000 0.0000", "2.3798 -4.1219 0.0000", "-2.3798 1.3740 4.3321"], "supercell_matrix": [[-2, -3, -1], [0, 2, -1], [3, 0, -1]], "nearest_image_Å": 12.7}, "run_times": ["a rough start in PBEsol or PBEsol+U, an HSE06 relaxation, and the couplings in HSE06 and then in the three other methods, in VASP (190 atoms): 4,531 s on 16 vCPUs (AMD EPYC)."]}